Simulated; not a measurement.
{"property": "binding energies and charge levels of a defect pair", "host": "β-Ga₂O₃", "formula": "Ga2O3", "space_group": "C2/m", "defect": "F on a site of O next to Zn on a site of Ga", "symbol": "F_O–Zn_Ga", "method": "The defects' values and the gaps are calculated by DFT, and not measured. The main ones are the hybrid HSE06's, with PBE0's and r²SCAN's beside them where those were obtained. The program is the DFT code, a plane-wave PAW code, at 420 eV, with one mean-value k-point in each supercell. In every functional the cell is held at r²SCAN's lattice, and the host's sites and the distances between them are r²SCAN's. At each charge r²SCAN relaxed many starts in the small cell (sites, bonds made or broken, spins and random moves), and the best of those in the main cell. HSE06 then relaxed the best few at the charges that might be stable, with further starts where a carrier might settle on one atom. PBE0, whose gap is wider, relaxed HSE06's lowest states again. Charged cells have Kumagai and Oba's correction (Phys. Rev. B 89, 195205), by our own code, with the static permittivity. Band edges are the perfect crystal's in the same functional, a hybrid's from a coarse mesh plus r²SCAN's change to a fine one, and they aren't shifted to the measured gap. As a check of the size, r²SCAN's lowest structures were relaxed again in the large cell. There is no spin–orbit coupling, dispersion term or vibrational energy. Each run's spin is collinear and fixed. Open shells with no net spin were tried only on dangling bonds in a covalent crystal, or where some moments had turned over by themselves. Holes on separate anions were mostly tried only with parallel spins, so their net spin is undecided.", "known_error": "Against 60 measured levels of pairs, most of them in Si and none a deep one in an oxide, this method's HSE06 missed by 0.09 eV on average and by at most 0.42, so close levels or spins may be in the wrong order, and 14 of the 60 came out metastable or at or beyond a band's edge. Against 18 measured binding energies HSE06 missed by 0.21 eV on average and by at most 0.74, nearly always binding too strongly. Other functionals' values weren't checked against measurements. Levels in wide-gap oxides and nitrides are probably less sure, since they move with the share of exact exchange. The large cell moved about 95% of r²SCAN's levels and bindings by 0.09 eV or less, though it tends to move a layered host's further. Searching 61 defects again, with three times the random moves, found a lower state in HSE06 for 5 of them, by 0.2 to 0.5 eV, and at 7 of 183 stable charges.", "definitions": "The two parts are nearest neighbours of their kinds of site, and an interstitial lies beside its partner or on an atom beside it. A binding energy is the separate parts' energy less the pair's, so it's positive where they attract. At a fixed charge the parts share it in the cheapest way that their counted states allow, which may leave a hole (h⁺) or an electron (e⁻) to the crystal. At a given Fermi level each has its own stable charge, and electrons come and go at that level. A neutral defect is the lowest of its neutral state and its charged ones with their carriers given to the crystal, at the band's edge or self-trapped. Each charge has the lowest sites, shape and spin that were found for it, so a level may join states on unlike sites. Levels are thermodynamic. Stable charges, structures and unlabelled values are HSE06's. A level at or just beyond an edge is of a localised state, and may lie inside the real gap, above all where HSE06's is too narrow. Another functional's values are for the same charges, from its own valence band, and may lie outside its own gap. They're left out where no such state was obtained in it, or its lowest isn't counted. A state isn't counted if a carrier has over 30% of its weight spread on the far half of the atoms, so shallow, hydrogen-like levels are missing, and such a donor or acceptor shows as charged across the gap. Nor is one in which the host breaks down at an extreme charge, by joining its anions with more holes than the parts bring or by further atoms leaving their sites, though most that have a milder charge's shape do count, as do most pairs with v_O at +2. Such states weren't searched in full. A state's energy is its cell's less the perfect cell's, with its electrons exchanged at the valence band's top and no reservoir for its atoms. Its nearest atoms are in Å from its middle. An atom's moment is the spin in its share of the cell, which can be a neighbour's dangling bond's. A small v is a vacancy.", "band_gap_eV": {"HSE06": 4.18, "PBE0": 4.9, "r2SCAN": 3.03}, "binding_energies": {"at_fixed_charge": [{"reaction": "F_O(+1) + Zn_Ga(0) → F_O–Zn_Ga(+1)", "binding_eV": {"HSE06": 0.44, "PBE0": 0.43, "r2SCAN": 0.45, "r2SCAN_in_the_large_cell": 0.47}}, {"reaction": "F_O(+1) + Zn_Ga(-1) → F_O–Zn_Ga(0)", "binding_eV": {"HSE06": 0.88, "PBE0": 0.87, "r2SCAN": 0.89, "r2SCAN_in_the_large_cell": 0.89}}], "by_fermi_level_in_HSE06": [{"fermi_level": "the host's own trapped hole's", "reaction": "F_O(+1) + Zn_Ga(+1) + e⁻ → F_O–Zn_Ga(+1)", "binding_eV": {"HSE06": 0.01}}, {"fermi_level": "mid-gap", "reaction": "F_O(+1) + Zn_Ga(-1) → F_O–Zn_Ga(0)", "binding_eV": {"HSE06": 0.88}}, {"fermi_level": "the conduction band's bottom", "reaction": "F_O(+1) + Zn_Ga(-1) → F_O–Zn_Ga(0)", "binding_eV": {"HSE06": 0.88}}], "between_neutral_defects_in_HSE06": {"binding_eV": {"HSE06": 4.08}, "with_their_carriers_in_the_crystal": ["F_O(+1)"]}, "further_apart_in_r2SCAN": {"charge": 0, "about": "Some pairings beyond nearest neighbours, on the nearest pair's kinds of site, each relaxed once at its spin, with no search. A negative energy means that it's bound more strongly.", "pairings": [{"sites_apart_Å": 3.3, "energy_above_the_nearest_pair_eV": {"r2SCAN": 0.52}}, {"sites_apart_Å": 3.3, "energy_above_the_nearest_pair_eV": {"r2SCAN": 0.58}}, {"sites_apart_Å": 3.55, "energy_above_the_nearest_pair_eV": {"r2SCAN": 0.53}}, {"sites_apart_Å": 4.29, "energy_above_the_nearest_pair_eV": {"r2SCAN": 0.46}}, {"sites_apart_Å": 4.49, "energy_above_the_nearest_pair_eV": {"r2SCAN": 0.54}}]}}, "stable_charges_in_HSE06": [1, 0], "charge_transition_levels": [{"transition": "(+1/0)", "above_valence_band_eV": {"HSE06": 0.54, "PBE0": 0.92, "r2SCAN": -0.04, "r2SCAN_in_the_large_cell": -0.01}, "below_conduction_band_in_HSE06_eV": 3.64}], "parts_alone": {"F_O": {"stable_charges_in_HSE06": [1], "charge_transition_levels": []}, "Zn_Ga": {"stable_charges_in_HSE06": [1, 0, -1], "charge_transition_levels": [{"transition": "(+1/0)", "above_valence_band_eV": {"HSE06": 0.67, "PBE0": 1.05, "r2SCAN": -0.02, "r2SCAN_in_the_large_cell": -0.01}, "below_conduction_band_in_HSE06_eV": 3.51}, {"transition": "(0/-1)", "above_valence_band_eV": {"HSE06": 0.98, "PBE0": 1.36, "r2SCAN": 0.4, "r2SCAN_in_the_large_cell": 0.41}, "below_conduction_band_in_HSE06_eV": 3.21}]}}, "states": [{"method": "HSE06", "charge": 1, "stable_for_fermi_levels_eV": [0.0, 0.54], "net_spin_μB": 1, "structure": "One F lies on a 3-fold site of O, with 1 Zn at 2.02 Å, 2 Ga at 2.06 to 2.10 Å and 1 O at 2.58 Å. One Zn lies on a 4-fold site of Ga, with 3 O at 1.86 to 1.96 Å and 1 F at 2.02 Å. Those two atoms are 2.02 Å apart. Its largest moments, in μB, are 0.68 on O and 0.27 on O.", "energy_eV": {"HSE06": 223.517}, "of_which_Kumagai_Oba_correction_eV": 0.121, "nearest_atoms": ["F 0.23 0.04 0.99", "Zn -0.23 -0.04 -0.99", "O -1.28 -1.57 -1.06", "O 1.22 0.03 -2.19", "O -1.21 1.63 -1.26", "Ga -0.14 1.62 2.26", "Ga -0.15 -1.59 2.25", "O -0.29 0.03 3.51", "O -0.68 1.55 -3.59"], "next_state_found": {"method": "HSE06", "higher_by_eV": {"HSE06": 0.18}, "net_spin_μB": 1, "structure": "One Zn lies on a 6-fold site of Ga, with 5 O at 1.94 to 2.20 Å and 1 F at 2.29 Å. One F lies on a 3-fold site of O, with 2 Ga at 1.89 to 2.14 Å and 1 Zn at 2.29 Å. Those two atoms are 2.29 Å apart. Its largest moments, in μB, are 0.87 on O."}}, {"method": "HSE06", "charge": 0, "stable_for_fermi_levels_eV": [0.54, 4.18], "net_spin_μB": 0, "structure": "One F lies on a 3-fold site of O, with 2 Ga at 2.05 Å, 1 Zn at 2.11 Å and 1 O at 2.56 Å. One Zn lies on a 4-fold site of Ga, with 3 O at 1.87 to 1.90 Å and 1 F at 2.11 Å. Those two atoms are 2.11 Å apart.", "energy_eV": {"HSE06": 224.057}, "of_which_Kumagai_Oba_correction_eV": 0, "nearest_atoms": ["F 0.27 0.00 1.02", "Zn -0.27 0.00 -1.02", "O -1.24 -1.59 -1.05", "O -1.24 1.60 -1.04", "O 1.24 0.00 -2.18", "Ga -0.10 -1.60 2.25", "Ga -0.10 1.60 2.25", "O -0.25 0.00 3.53"], "next_state_found": {"method": "HSE06", "higher_by_eV": {"HSE06": 0.14}, "net_spin_μB": 0, "structure": "One F lies on a 3-fold site of O, with 2 Ga at 1.89 to 2.12 Å and 1 Zn at 2.29 Å. One Zn lies on a 6-fold site of Ga, with 5 O at 1.97 to 2.16 Å and 1 F at 2.29 Å. Those two atoms are 2.29 Å apart."}}], "search": {"charges_tried": [-2, -1, 0, 1, 2], "r2SCAN_relaxations_in_the_small_cell": 287, "r2SCAN_relaxations_in_the_main_cell": 21, "HSE06_relaxations": 15}, "host_crystal": {"lattice": "relaxed in r²SCAN", "primitive_cell_Å": ["0.0000 3.0389 0.0000", "-1.3883 0.0000 5.6397", "6.1273 -1.5195 0.0024"], "atoms_Å": ["Ga 0.7000 0.0000 1.6630", "Ga 4.0390 1.5195 3.9792", "Ga 3.9246 0.0000 1.0480", "Ga 0.8144 1.5195 4.5941", "O 1.1667 0.0000 3.4363", "O 3.5723 1.5195 2.2059", "O 2.0360 0.0000 0.3591", "O 2.7030 1.5195 5.2830", "O 5.0319 0.0000 4.2674", "O -0.2929 1.5195 1.3748"], "static_permittivity_in_r2SCAN_xx_yy_zz": [10.2, 10.4, 12.2], "supercells": {"small": {"atoms": 80, "nearest_image_Å": 9.5}, "main": {"atoms": 170, "nearest_image_Å": 12.6, "matrix": [[-2, -2, -1], [-4, 1, 0], [1, -1, -2]], "k_point": [0.23, -0.188, -0.083]}, "large": {"atoms": 340, "nearest_image_Å": 16.3}}}, "notes_on_the_results": {"notes_with_values_in_HSE06_unless_they_name_another_method": ["In HSE06 the host traps a hole by itself, 0.24 eV from the band's edge, so a further one that a defect holds no more than 0.05 eV deeper isn't counted."]}, "run_times": ["search of many r²SCAN relaxations, four at a time, in the small cell, 8 runs (80 atoms): 732 to 1,294 s each on 16 vCPUs (AMD EPYC).", "r²SCAN relaxation, in the main cell, 27 runs: 52 to 292 s each on 8 vCPUs (AMD EPYC, Intel Xeon).", "HSE06 band edges, in the primitive cell (10 atoms): 16 s on 32 vCPUs (AMD EPYC).", "r²SCAN band edges, in the primitive cell, 2 runs (10 atoms): 4 to 44 s each on 32 vCPUs (AMD EPYC).", "HSE06 relaxation, in the main cell, 16 runs: 7 to 28 s each on one H100.", "r²SCAN relaxation, in the large cell: 58 s on 32 vCPUs (AMD EPYC).", "r²SCAN relaxation, in the large cell, 3 runs: 7 to 17 s each on one H100.", "PBE0 relaxation, in the main cell, 4 runs: 7 to 10 s each on one H100.", "PBE0 band edges, in the primitive cell (10 atoms): 13 s on 32 vCPUs (AMD EPYC)."]}